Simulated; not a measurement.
{"formula": "MnSnS2", "space_group": "R-3m", "property": "magnetic ground state among collinear orders", "method": {"name": "r²SCAN", "program": "dft", "known_error": "On metals of V to Ni other than oxides and halides in our tests, it told rightly whether a magnet has a net moment or is an antiferromagnet in 82 of 96, made strong magnets' net moments 14% too large on average, and gave moments to 13 of 22 that have no magnetic order. Its competing phases and elements may have used any of our builds. Put on one zero, their energies agreed within 0.13 meV per atom in nine of ten, but about one magnetic run in fifty ended in another state."}, "notes": ["The moments are spins alone, and a site's is that within a sphere whose radius is about 0.4 of its atom's shortest bond.", "The values with spin–orbit coupling rest on a further run, with no atom moved and the spins started along c. All the others leave it out.", "The polarisation is averaged over about 0.1 eV.", "Moments that are too large can reverse the polarisation's sign, as they do in iron.", "In our tests r²SCAN made most magnetic metals' net moments too large, a few by over half. A weak moment can be several times too large, and even a large one may not be real.", "Without a U, r²SCAN can turn an insulating sulfide or selenide with moments into a metal, as r²SCAN did GaV₄S₈ in our tests, though most such metals had no gap in HSE06 either."], "caution": "Some of these results are doubtful; see the notes after them.", "values": {"magnetic_order": "ferromagnetic", "kind_of_order_is_decided_in_this_method": true, "net_moment_μB_per_formula_unit": 3.79, "magnetisation_T": 0.52, "site_moments_μB": {"Mn": 3.62, "S": -0.07}, "spin_polarisation_at_fermi_level_percent": 73, "with_spin_orbit": {"sizes_of_spin_moments_μB": {"Mn": 3.62}, "net_spin_moment_μB_per_formula_unit": 3.77}, "without_it_on_the_same_k_points": {"sizes_of_spin_moments_μB": {"Mn": 3.62}, "net_spin_moment_μB_per_formula_unit": 3.77}, "list_of_orders": [{"order": "parallel spins", "energy_meV_per_magnetic_atom": 0}, {"order": "spins opposed in none of the Mn–Mn pairs at 3.46 Å and half at 8.45 Å", "energy_meV_per_magnetic_atom": 18.2}, {"order": "spins opposed in 2/3 of the Mn–Mn pairs at 3.46 Å and 2/3 at 8.45 Å", "energy_meV_per_magnetic_atom": 25}, {"order": "spins opposed in 2/3 of the Mn–Mn pairs at 3.46 Å and 1/3 at 8.45 Å", "energy_meV_per_magnetic_atom": 27}]}, "structure": {"cell": {"a": 3.46, "c": 24.651}, "sites": [["Mn", "3a", 0, 0, 0], ["Sn", "3b", 0, 0, 0.5], ["S", "6c", 0, 0, 0.3877]], "relaxed_in": "r²SCAN", "starting_structure": "a calculated one from the Alexandria database"}, "ground_state": {"method": "r²SCAN", "program": "dft", "energy_above_hull_meV_per_atom": 195}, "notes_on_the_results": {"notes": ["By their coarse meshes of k-points, the list's energies can be several meV off.", "This is the lowest state found from 11 collinear starts. The list's distances and energies, per Mn, are from rougher runs with fewer k-points, on the structure relaxed from parallel spins. With the two compared states relaxed and with the full k-points, the best other state (spins opposed in 2/3 of the pairs at 3.46 Å and 2/3 at 8.45 Å) lies 6.9 meV per Mn higher. The list leaves out further states, from +31 up.", "The best other state, which lay at +25 meV per Mn in the rougher runs, has relaxed into a structure that differs from the ground state's by a strain of up to 4.1% and shifts of up to 0.04 Å. A start with parallel spins that is relaxed from there reaches no clearly lower form."]}}